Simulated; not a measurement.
{"formula": "C20H24F6N6O2Si", "space_group": "P-1", "property": "electric field gradients and quadrupole couplings", "method": {"name": "r²SCAN+rVV10", "program": "dft", "known_error": "In our tests on 74 crystals, 83 quadrupole couplings of various elements lay typically 10% from the measured ones, and within 25% four times in five, though small ones can be far off."}, "notes": ["The gradients are for atoms at rest. Vzz is the tensor's principal value of largest size. A coupling is the size of eQVzz/h, for the isotope's tabulated quadrupole moment Q (Stone, IAEA, INDC(NDS)-0833, 2021). A site's number counts its element's sites in the structure's order.", "Our tests had no ²H, and no ¹⁴N in a molecule. Where water or a CH₃, NH₃ or NH₄ group turns, a measured coupling is an average, and can be far smaller.", "The remaining notes are on the crystal's structure and ground state.", "In a crystal of molecules, the gap in r²SCAN+rVV10 was typically 35 to 45% narrower than by G₀W₀ in our tests."], "values": {"sites": {"N1": {"Vzz_1e21_V_per_m2": -6.99, "asymmetry": 0.59, "Vzz_axis": "at 90° to the line to its nearest atom, an H", "isotope": "14N", "quadrupole_coupling_size_MHz": 3.46, "highest_NQR_line_MHz": 3.1}, "N2": {"Vzz_1e21_V_per_m2": 3.54, "asymmetry": 0.45, "Vzz_axis": "at 86° to the line to its nearest atom, an H", "isotope": "14N", "quadrupole_coupling_size_MHz": 1.75, "highest_NQR_line_MHz": 1.51}, "N3": {"Vzz_1e21_V_per_m2": -8.65, "asymmetry": 0.02, "Vzz_axis": "at 57° to its shortest bond (to C)", "isotope": "14N", "quadrupole_coupling_size_MHz": 4.27, "highest_NQR_line_MHz": 3.22}, "H1": {"Vzz_1e21_V_per_m2": 2.79, "asymmetry": 0.07, "isotope": "2H", "quadrupole_coupling_size_MHz": 0.193, "highest_NQR_line_MHz": 0.148}, "H2": {"Vzz_1e21_V_per_m2": 2.66, "asymmetry": 0.1, "isotope": "2H", "quadrupole_coupling_size_MHz": 0.184, "highest_NQR_line_MHz": 0.142}, "H3": {"Vzz_1e21_V_per_m2": 2.8, "asymmetry": 0.25, "isotope": "2H", "quadrupole_coupling_size_MHz": 0.193, "highest_NQR_line_MHz": 0.157}, "H4": {"Vzz_1e21_V_per_m2": 2.86, "asymmetry": 0.03, "isotope": "2H", "quadrupole_coupling_size_MHz": 0.197, "highest_NQR_line_MHz": 0.149}, "H5": {"Vzz_1e21_V_per_m2": 2.81, "asymmetry": 0.06, "isotope": "2H", "quadrupole_coupling_size_MHz": 0.194, "highest_NQR_line_MHz": 0.148}, "H6": {"Vzz_1e21_V_per_m2": 2.83, "asymmetry": 0.08, "isotope": "2H", "quadrupole_coupling_size_MHz": 0.196, "highest_NQR_line_MHz": 0.151}, "H7": {"Vzz_1e21_V_per_m2": 2.46, "asymmetry": 0.1, "isotope": "2H", "quadrupole_coupling_size_MHz": 0.17, "highest_NQR_line_MHz": 0.132}, "H8": {"Vzz_1e21_V_per_m2": 4.15, "asymmetry": 0.13, "isotope": "2H", "quadrupole_coupling_size_MHz": 0.287, "highest_NQR_line_MHz": 0.224}, "H9": {"Vzz_1e21_V_per_m2": 2.9, "asymmetry": 0.05, "isotope": "2H", "quadrupole_coupling_size_MHz": 0.2, "highest_NQR_line_MHz": 0.153}, "H10": {"Vzz_1e21_V_per_m2": 2.77, "asymmetry": 0.08, "isotope": "2H", "quadrupole_coupling_size_MHz": 0.191, "highest_NQR_line_MHz": 0.147}, "H11": {"Vzz_1e21_V_per_m2": 3.9, "asymmetry": 0.14, "isotope": "2H", "quadrupole_coupling_size_MHz": 0.27, "highest_NQR_line_MHz": 0.212}, "H12": {"Vzz_1e21_V_per_m2": 2.74, "asymmetry": 0.04, "isotope": "2H", "quadrupole_coupling_size_MHz": 0.189, "highest_NQR_line_MHz": 0.144}, "Si": {"Vzz_1e21_V_per_m2": -1.69, "asymmetry": 0.19}, "C1": {"Vzz_1e21_V_per_m2": 2.3, "asymmetry": 0.66}, "C2": {"Vzz_1e21_V_per_m2": 2.66, "asymmetry": 0.26}, "C3": {"Vzz_1e21_V_per_m2": 4.05, "asymmetry": 0.02}, "C4": {"Vzz_1e21_V_per_m2": -2.53, "asymmetry": 0.47}, "C5": {"Vzz_1e21_V_per_m2": -3.5, "asymmetry": 0.61}, "C6": {"Vzz_1e21_V_per_m2": -2.44, "asymmetry": 0.41}, "C7": {"Vzz_1e21_V_per_m2": 2.08, "asymmetry": 0.45}, "C8": {"Vzz_1e21_V_per_m2": 3.99, "asymmetry": 0.05}, "C9": {"Vzz_1e21_V_per_m2": 2.65, "asymmetry": 0.05}, "C10": {"Vzz_1e21_V_per_m2": 3.09, "asymmetry": 0.74}, "O": {"Vzz_1e21_V_per_m2": -15.1, "asymmetry": 0.79, "isotope": "17O", "quadrupole_coupling_size_MHz": 9.34, "highest_NQR_line_MHz": 2.56}, "F1": {"Vzz_1e21_V_per_m2": 10.7, "asymmetry": 0.31}, "F2": {"Vzz_1e21_V_per_m2": 10.9, "asymmetry": 0.04}, "F3": {"Vzz_1e21_V_per_m2": 11.9, "asymmetry": 0.07}}}, "structure": {"cell": {"a": 6.96, "b": 9.031, "c": 9.649, "alpha": 117.75, "beta": 97.51, "gamma": 100.19}, "sites": [["N", "2i", 0.1749, 0.9953, 0.3929], ["N", "2i", 0.1919, 0.7855, 0.4698], ["N", "2i", 0.3745, 0.1204, 0.6541], ["H", "2i", -0.0087, 0.3551, 0.2705], ["H", "2i", 0.0612, 0.2668, 0.8766], ["H", "2i", 0.1107, 0.0176, 0.3049], ["H", "2i", 0.1502, 0.5743, 0.9344], ["H", "2i", 0.2152, 0.6051, 0.5377], ["H", "2i", 0.2745, 0.3076, 0.4315], ["H", "2i", 0.2845, 0.8856, 0.5798], ["H", "2i", 0.333, 0.8901, 0.8503], ["H", "2i", 0.3672, 0.4631, 0.0833], ["H", "2i", 0.4526, 0.7625, 0.1146], ["H", "2i", 0.4441, 0.0802, 0.1568], ["H", "2i", 0.4909, 0.573, 0.6896], ["Si", "1a", 0, 0, 0], ["C", "2i", 0.0052, 0.3026, 0.7894], ["C", "2i", 0.0237, 0.488, 0.2958], ["C", "2i", 0.0534, 0.4709, 0.8196], ["C", "2i", 0.1227, 0.8288, 0.36], ["C", "2i", 0.1462, 0.6201, 0.4397], ["C", "2i", 0.2997, 0.1405, 0.5314], ["C", "2i", 0.3386, 0.3007, 0.5363], ["C", "2i", 0.4589, 0.4446, 0.6769], ["C", "2i", 0.4628, 0.5747, 0.1936], ["C", "2i", 0.4912, 0.2611, 0.789], ["O", "2i", 0.4204, 0.8514, 0.7782], ["F", "2i", 0.0164, 0.9116, 0.8034], ["F", "2i", 0.1927, 0.9211, 0.041], ["F", "2i", 0.1676, 0.1841, 0.0462]], "relaxed_in": "r²SCAN+rVV10", "starting_structure": "a measured one from the Crystallography Open Database"}, "ground_state": {"method": "r²SCAN+rVV10", "program": "dft", "energy_above_hull_meV_per_atom": 182, "magnetic_order": "none"}, "notes_on_the_results": {"notes": ["By Löwdin's projections, N1's p orbital along the axis of Vzz holds 1.58 electrons, and the two across it 1.24 each on average; N2's p orbital along the axis of Vzz holds 1.18 electrons, and the two across it 1.39 each on average; N3's p orbital along the axis of Vzz holds 1.58 electrons, and the two across it 1.18 each on average. These counts move charge from anions to cations, so they compare only between sites with like neighbours, and to about 0.03 electron. In our tests such counts followed large changes of a gradient, but not always those of about 10%."]}, "run_times": {"this_property": ["r²SCAN+rVV10 single point with electric field gradients (59 atoms, 80 k-points): 23 s on 16 vCPUs (Intel Xeon).", "r²SCAN+rVV10 single point (59 atoms, 80 k-points): 45 s on 16 vCPUs (Intel Xeon).", "Together these used 18 vCPU-minutes."]}}